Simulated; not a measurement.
{"formula": "Hf2Te3", "space_group": "C2/m", "property": "band gap", "method": {"name": "HSE06, without phonons or spin–orbit coupling, but for the values that name the coupling", "program": "dft", "known_error": "In our tests HSE06 closed several narrow gaps, of up to 0.3 eV, and an optical one of 0.75 eV. A zero can also be false where the real crystal has a lower symmetry."}, "notes": ["The calculation keeps the crystal's symmetry, so it could miss a gap that needs orbitals or charges to order, or atoms to pair."], "values": {"band_gap_eV": 0.0, "band_gap_with_spin_orbit_eV": 0.0}, "structure": {"cell": {"a": 14.911, "b": 4.023, "c": 10.813, "beta": 122.13}, "sites": [["Hf", "4i", 0.1489, 0, 0.3566], ["Hf", "4i", 0.2494, 0, 0.1474], ["Te", "4i", 0.1023, 0, 0.8319], ["Te", "4i", 0.37, 0, 0.4663], ["Te", "4i", 0.3836, 0, 0.8483]], "relaxed_in": "r²SCAN+rVV10", "starting_structure": "a calculated one from the Alexandria database"}, "ground_state": {"method": "r²SCAN+rVV10", "program": "dft", "energy_above_hull_meV_per_atom": 48, "band_gap_eV": 0.0, "band_gap_with_spin_orbit_eV": 0.0, "magnetic_order": "none"}, "notes_on_the_results": {"notes": ["When HSE06 is made self-consistent with spin–orbit coupling, there is still no gap.", "The remaining notes are on the crystal's structure and ground state.", "Another structure of this formula, one from the Materials Project in space group R-3, lies 37 meV per atom below the crystal."]}, "run_times": {"this_property": ["HSE06 single point with band energies (10 atoms, 81 k-points, bands at 12 k-points): 41 s on 16 vCPUs (AMD EPYC).", "r²SCAN+SOC single point with band energies (10 atoms, 108 k-points, with a search for the band edges over many further k-points): 41 s on 16 vCPUs (AMD EPYC).", "HSE06+SOC single point with band energies (10 atoms, 81 k-points, bands at 2 k-points): 17 min on 16 vCPUs (Intel Xeon).", "r²SCAN single point (10 atoms, 36 k-points): 5 s on 4 vCPUs (AMD EPYC).", "r²SCAN single point (10 atoms, 400 k-points): 10 s on 16 vCPUs (AMD EPYC).", "r²SCAN single point with band energies (10 atoms, 180 k-points, bands at 241 k-points): 39 s on 16 vCPUs (Intel Xeon).", "Together these used 5.0 vCPU-hours."]}}